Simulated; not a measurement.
{"formula": "Ta2MnCoIr2Zn2", "space_group": "P-4m2", "property": "magnetic moments under pressure", "method": {"name": "r²SCAN, from cells of slightly less and more volume with the shape and atoms relaxed, at 0 K", "program": "dft", "known_error": "In our tests of r²SCAN on three strongly magnetic metals, the net moment's fall with pressure was within 12% of the measured one in two of them, but three times too small in YFe₂, and in 29 crystals whose d ln m/d ln V was 1 or more, another meta-GGA found no magnetic order in half, and typically differed by a factor of two in the rest."}, "notes": ["The values leave out spin–orbit coupling.", "The remaining notes are on the crystal's structure and ground state.", "r²SCAN puts the magnetic metals Cr, Fe and Co too low in energy beside many of their compounds, so one that has been made can seem unstable, most of all where that element is among its competing phases.", "r²SCAN can give a metal moments that are too large, or that the real one lacks, and can choose the wrong order."], "values": {"log_moment_slope_with_log_volume": 0.98, "hydrostatic_bulk_modulus_GPa": 205}, "structure": {"cell": {"a": 4.326, "c": 6.177}, "sites": [["Ta", "2g", 0, 0.5, 0.2577], ["Mn", "1a", 0, 0, 0], ["Co", "1c", 0.5, 0.5, 0.5], ["Ir", "1b", 0.5, 0.5, 0], ["Ir", "1d", 0, 0, 0.5], ["Zn", "2g", 0, 0.5, 0.7458]], "relaxed_in": "r²SCAN", "starting_structure": "a calculated one from the Open Quantum Materials Database"}, "ground_state": {"method": "r²SCAN", "program": "dft", "energy_above_hull_meV_per_atom": 27, "magnetic_order": "ferrimagnetic"}, "notes_on_the_results": {"notes": ["With 2% less and more volume (steps of 0.02 in ln V), and the shape and atoms relaxed, in the same magnetic order, the pressure changes by +4.28 and −3.91 GPa, which is a bulk modulus of 205 GPa. Each 1% of volume changes a by 0.28% and c by 0.43%.", "The integral of the spin density's size, which is 0.80 μB per atom, changes by −2.04% when squeezed and by +1.89% when stretched, so d ln m/d ln V is 0.98. The net moment changes by −0.053 and +0.059 μB per formula unit."]}, "run_times": {"this_property": ["r²SCAN relaxation in a fixed cell, 7 runs (8 atoms, 768 k-points, spin-polarised): from 18 s (1 step) to 28 s (3 steps) on 16 vCPUs (AMD EPYC), summing to 2.6 min."]}}